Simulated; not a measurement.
{"formula": "KMgAuTe2", "space_group": "Cmme", "property": "orbital make-up of the electronic states", "method": {"name": "r²SCAN+rVV10, with Löwdin's projections of the states", "program": "our DFT code", "known_error": "In our tests on 61 crystals, our DFT code and VASP agreed within 0.05 eV on a centre and 1 point on a share nine times in ten, but another choice of orbitals often changes a share by 10 to 60% of itself, and typically moves a centre by 0.1 eV, or by 0.3 for an early metal's d and 0.7 for a metal's p."}, "notes": ["Our DFT code projects the states on free atoms' orbitals, made orthogonal by Löwdin's method, and our own script averages over energy, so counts and shares are approximate.", "A shell's centre is the mean energy of the middle 80% of its filled states, over all its element's atoms, and its marks are the means around their 10% and 90% points. Its count includes its share of the bonds, so a formally empty shell has one too.", "Energies are from the valence-band top, and states are counted down to −12 eV, or −17 for K 3p, Te 5s and Te 5p. A shell may have gaps between its marks, so its centre is a mean and needn't be a level. Weight in a distant band can pull a mark far out, and the centre too.", "The shares of the highest filled and the lowest empty state are means over any states that are degenerate with them. Those within 0.3 eV can differ, since a flatter band nearby can outweigh that state.", "These states are calculated without spin–orbit coupling, which would split Au 5d and Te 5p.", "The remaining notes are on the crystal's structure and ground state.", "The gap in r²SCAN+rVV10 is typically 20 to 30% too narrow, by our tests.", "With spin–orbit coupling a gap in r²SCAN+rVV10 is usually too narrow, so it needn't be nearer the real one than the gap without."], "caution": "Some of these results are doubtful; see the notes after them.", "values": {"filled_shells": {"K 3p": {"electrons_per_atom": 6.0, "centre_eV": -14.16, "lower_mark_eV": -14.2, "upper_mark_eV": -14.1}, "Au 5d": {"electrons_per_atom": 9.8, "centre_eV": -3.0, "lower_mark_eV": -4.2, "upper_mark_eV": -1.5}, "Te 5s": {"electrons_per_atom": 1.9, "centre_eV": -10.5, "lower_mark_eV": -10.9, "upper_mark_eV": -7.7}, "Te 5p": {"electrons_per_atom": 5.0, "centre_eV": -1.81, "lower_mark_eV": -4.1, "upper_mark_eV": -0.4}}, "shares_within_0.3_eV_of_the_valence_band_top_percent": {"Te 5p": 78, "Au 5d": 16, "the rest": 6}, "shares_within_0.3_eV_of_the_conduction_band_bottom_percent": {"Te 5p": 7, "Te 5s": 3, "Au 5d": 1, "the rest": 89}, "shares_of_the_highest_filled_state_percent": {"Te 5p": 83, "Au 5d": 15, "the rest": 3}, "shares_of_the_lowest_empty_state_percent": {"Te 5p": 6, "Te 5s": 4, "Au 5d": 1, "the rest": 88}}, "structure": {"cell": {"a": 6.665, "b": 15.199, "c": 6.339}, "sites": [["K", "4g", 0, 0.25, 0.2796], ["Mg", "4a", 0.25, 0, 0], ["Au", "4d", 0, 0, 0.5], ["Te", "8m", 0, 0.1212, 0.7858]], "relaxed_in": "r²SCAN+rVV10", "starting_structure": "a calculated one from the Alexandria database"}, "ground_state": {"method": "r²SCAN+rVV10", "program": "our DFT code", "energy_above_hull_meV_per_atom": 37, "magnetic_order": "none"}, "notes_on_the_results": {"notes": ["The highest energy at which K 3p holds most of the states is −14.12 eV, and the next band begins 2.90 eV above that.", "The rest of the states lies in shells that aren't named, such as most elements' outer s, or in no orbital, as between the atoms. At the conduction-band bottom it is so large that the named shells are a poor description. Most metals' empty p shells aren't projected on, so their neighbours' counts and shares take in part of that weight."]}, "run_times": {"this_property": ["Our DFT code, r²SCAN+rVV10 single point with density of states (10 atoms, 4×4×4 k-mesh, 9×9×9 k-mesh for the density of states): 29 s on 16 vCPUs (Intel Xeon)."]}}